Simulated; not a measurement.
{"formula": "Mn2O3", "space_group": "R-3", "property": "a calculation that gave no result", "of": {"calculation": "magnetocrystalline anisotropy", "settings": {"functional": "r2SCAN", "self-consistent": false}}, "method": {"name": "magnetocrystalline anisotropy, for the crystal as relaxed in r²SCAN+U (U = 1.7 eV on Mn)", "program": "dft"}, "notes": ["The remaining notes are on the crystal's structure and ground state.", "A real form can lie above another if it is made at high pressure or temperature. DFT can also misrank two forms, as r²SCAN puts rutile above anatase, and hcp Co above bcc.", "In our tests on oxides of divalent Mn or Ni, the gap in r²SCAN with a U was mostly too narrow, by up to 1.8 eV.", "r²SCAN+U can choose the wrong magnetic order, or give one to a crystal that really has none."], "caution": "The crystal's structure or ground state is in some doubt; see the notes after the results.", "structure": {"cell": {"a": 10.358, "c": 25.872}, "sites": [["Mn", "3a", 0, 0, 0], ["Mn", "3b", 0, 0, 0.5], ["Mn", "6c", 0, 0, 0.1125], ["Mn", "6c", 0, 0, 0.2659], ["Mn", "6c", 0, 0, 0.3847], ["Mn", "9d", 0.5, 0, 0.5], ["Mn", "9e", 0.5, 0, 0], ["Mn", "18f", 0.0013, 0.4986, 0.7516], ["Mn", "18f", 0.0108, 0.5044, 0.3735], ["Mn", "18f", 0.0186, 0.5063, 0.8727], ["O", "18f", 0.0087, 0.1512, 0.4302], ["O", "18f", 0.0124, 0.1546, 0.6601], ["O", "18f", 0.0125, 0.1648, 0.1487], ["O", "18f", 0.0084, 0.1519, 0.9336], ["O", "18f", 0.0372, 0.4054, 0.6938], ["O", "18f", 0.0369, 0.2942, 0.5241], ["O", "18f", 0.0413, 0.228, 0.7746], ["O", "18f", 0.044, 0.252, 0.2734]], "relaxed_in": "r²SCAN+U (U = 1.7 eV on Mn)", "starting_structure": "a measured one from the Crystallography Open Database"}, "ground_state": {"method": "r²SCAN+U", "program": "dft", "energy_above_hull_meV_per_atom": 64, "magnetic_order": "ferrimagnetic"}, "notes_on_the_results": {"notes": ["The anisotropy is not settled, since the spins' response to spin–orbit coupling comes out unstable. An unstable response may be the method's fault, or the calculated collinear order may be no minimum.", "The remaining notes are on the crystal's structure and ground state.", "The crystal lies 64 meV per atom above another structure of this formula, a measured one (COD 9007520) in space group Pbca."]}, "run_times": {"this_calculation": ["r²SCAN single point with force-theorem magnetic anisotropy, stopped by an error, 3 runs (80 atoms, 3×3×3 k-mesh, spin-polarised): 4.6 to 17 min each on 16 vCPUs (AMD EPYC), summing to 27 min."]}}